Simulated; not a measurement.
{"formula": "Ni3OF5", "space_group": "Pmn2_1", "property": "effective masses", "method": {"name": "r²SCAN+U without spin–orbit coupling or phonons, as the bare bands' conductivity masses, averaged over each edge's carriers at 300 K", "program": "The DFT code and BoltzTraP2 26.3.1"}, "notes": ["A carrier's mass is the harmonic mean over directions.", "The distance to the next band is the least at one k-point, among the states within 0.1 eV of the edge.", "The moments are held in their order, which a real crystal may have lost at 300 K. Another order, even of nearly the same energy, can halve or double a heavy mass.", "Values are capped at 50 mₑ. A heavier mass is only rough, and the interpolation's noise can make it far too light.", "These masses can depend strongly on the U, and with the same U two codes differed by a quarter in one of our tests. Real carriers in such a crystal may hop as small polarons, which are left out.", "The remaining notes are on the crystal's structure and ground state.", "In our tests on five chlorides and bromides, the gap in r²SCAN with a U was up to 1.5 eV too narrow. We have tested no fluoride, whose gap may be several eV too narrow.", "r²SCAN+U can choose the wrong magnetic order, or give one to a crystal that really has none."], "caution": "Some of these results are doubtful; see the notes after them.", "values": {"electron_mass_mₑ": "over 50", "electron_masses_by_direction_mₑ": {"along c": 24, "along a": "over 50", "along b": "over 50"}, "electron_density_of_states_mass_mₑ": 28, "effective_density_of_conduction_states_at_300_K_per_cm3": 3.8e+21, "distance_to_the_next_conduction_band_of_its_spin_eV": 0.0, "hole_mass_mₑ": 4.0, "hole_masses_by_direction_mₑ": {"along c": 2.2, "along a": 3.8, "along b": 26}, "hole_density_of_states_mass_mₑ": 4.1, "effective_density_of_valence_states_at_300_K_per_cm3": 2.1e+20, "distance_to_the_next_valence_band_of_its_spin_eV": 0.05}, "structure": {"cell": {"a": 9.191, "b": 4.644, "c": 4.648}, "sites": [["Ni", "2a", 0, 0.2329, 0], ["Ni", "4b", 0.162, 0.7521, 0.4792], ["O", "2a", 0, 0.9396, 0.2923], ["F", "2a", 0, 0.5389, 0.6892], ["F", "4b", 0.1674, 0.0483, 0.7908], ["F", "4b", 0.1692, 0.4421, 0.1808]], "relaxed_in": "r²SCAN+U (U = 2.4 eV on Ni)", "starting_structure": "a calculated one from the Alexandria database"}, "ground_state": {"method": "r²SCAN+U", "program": "dft", "energy_above_hull_meV_per_atom": 67, "magnetic_order": "antiferromagnetic"}, "notes_on_the_results": {"notes": ["Electrons: 23.7 mₑ along c, 240 along a and 900 along b, with a harmonic mean of 63. Their density-of-states mass, with all bands and valleys, is 28.3 mₑ. Two bands of one spin meet at the edge, to within 5 meV.", "The gap of these bands, 1.30 eV, is well under HSE06's, 2.77, but HSE06 can overstate the gaps of such compounds, so either may be the nearer.", "The magnetic cell is twice as large as the crystal's primitive cell. That folds the bands, so the next band can be the same one, brought from another wavevector.", "The remaining notes are on the crystal's structure and ground state.", "A non-collinear magnetic order, of which none was calculated, is likely to be lower."], "on_the_method": {"known_error": "We have no test on magnets or on bands as narrow as its electrons' and holes', whose masses depend strongly on the functional and the U, and whose real carriers often hop as small polarons."}}, "run_times": {"this_property": ["r²SCAN+U single point with band energies, 7 runs (36 atoms, 90 k-points, spin-polarised): from 65 s (bands at 39 k-points) to 3.7 min (bands at 160 k-points) on 16 vCPUs (AMD EPYC), summing to 19 min.", "BoltzTraP2, band interpolation and Boltzmann transport (36 atoms, 12 bands, 173 irreducible k-points): 5 s on 4 vCPUs (AMD EPYC).", "Together these used 5.1 vCPU-hours."]}}